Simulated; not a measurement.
{"formula": "Ba4CuSb3O12", "space_group": "Im-3m", "property": "optical response and colour of a metal", "method": {"name": "r²SCAN", "program": "dft", "known_error": "In our tests on 21 metals, its reflectance near 633 nm missed the measured one by 4 percentage points in the median, but by 19 to 28 in copper, TiN and AuAl₂, and in an earlier test by 38 in VN."}, "notes": ["The spectrum is that of independent particles, without local fields or spin–orbit coupling. The free electrons' damping isn't calculated, but taken as 0.1 eV. The transitions between bands are smeared by 0.1 eV, and their lifetimes, which would smooth peaks and dips, are left out.", "A reflectance is a flat surface's at normal incidence, and the colour is that of its mirror reflection in daylight. They and ε are means over polarisations. The film is free-standing and has that mean ε, and the sunlight is AM1.5G. The sphere is far smaller than the wavelength, and a value for a range is a mean over photon energy. The dip is the lowest clear local minimum from 390 to 750 nm, and its place is only rough.", "These are the figures of the magnetic order that is given, and can change much with that order. The plasma energy and colour can be far off if the moments are false.", "The remaining notes are on the crystal's structure and ground state.", "r²SCAN binds monovalent Cu in oxides too weakly against divalent Cu and the metal, by about 0.1 eV for each Cu atom in our test against measurement. So it makes Cu₂O unstable against CuO and Cu, though the real one is stable.", "Without a U, r²SCAN can turn an insulating oxide or halide with moments into a metal.", "r²SCAN can give a metal moments that are too large, or that the real one lacks, and can choose the wrong order."], "caution": "Some of these results are doubtful; see the notes after them.", "values": {"unscreened_plasma_energy_of_free_electrons_eV": null, "lowest_plasmon_eV": null, "interband_onset_eV": null, "reflectance_percent": {"450 nm": 15, "550 nm": 13, "633 nm": 10, "650 nm": 11}, "permittivity_at_633_nm": {"ε1": 3.4, "ε2": 1.2}, "dip_in_reflectance": {"wavelength_nm": 630, "reflectance_percent": 10}, "interband_ε2": {"0.5 eV": 4.6, "0.75 eV": 2.4, "1 eV": 2.0, "1.25 eV": 1.9, "1.5 eV": 2.3, "2 eV": 1.1, "3 eV": 1.7, "5 eV": 1.2}, "colour_CIELAB": {"L*": 42, "a*": -2, "b*": -7, "C*": 7}, "sunlight_absorbed_by_an_opaque_piece_percent": 86, "daylight_through_a_10_nm_film_percent": 88, "absorption_of_a_small_sphere_in_water_um2_per_um3": {"400 to 700 nm": 5.4, "700 to 1350 nm": 5.2}, "mean_interband_ε2_from_800_to_2500_nm": 2.3}, "structure": {"cell": {"a": 8.258}, "sites": [["Ba", "8c", 0.25, 0.25, 0.25], ["Cu", "2a", 0, 0, 0], ["Sb", "6b", 0, 0.5, 0.5], ["O", "12d", 0.25, 0, 0.5], ["O", "12e", 0.2659, 0, 0]], "relaxed_in": "r²SCAN", "starting_structure": "a calculated one from the Alexandria database"}, "ground_state": {"method": "r²SCAN", "program": "dft", "energy_above_hull_meV_per_atom": 2, "magnetic_order": "ferromagnetic", "kind_of_order_is_decided_in_this_method": false}, "notes_on_the_results": {"notes": ["In this method it is a semimetal, whose few free carriers depend on how the Fermi level is smeared. Their plasma energy comes out about 1.0 eV, which is too rough to count as a value, and the plasmon gets none either.", "Up to 8 eV, the mean ε₂ of the transitions between bands has local peaks of 2.3 at 3.7 eV and 1.7 at 5.9 eV. It is already over 1 at 0.3 eV, the lowest energy that is looked at, so no onset is given. But it falls under 1 higher up. Counting only energies below 5 eV, it stays there longest from 2.04 eV, and that stretch ends at 2.44 eV.", "Between 0.5 and 5 eV, a small sphere of it in water absorbs with its most prominent peak at 3.88 eV, where its cross-section for each volume is 16 μm² per μm³ and ε is 3.6 + 2.1i. The sphere's plasmon needs ε₁ near −3.5 and a small ε₂.", "The remaining notes are on the crystal's structure and ground state.", "The magnetic order is undecided, since no order with opposed spins was tried.", "Spin–orbit coupling takes the ground state's density of states at the Fermi level from 0.11 to 0.05 per eV per atom."]}, "run_times": {"this_property": ["r²SCAN single point with independent-particle optics (20 atoms, 7×7×7 k-mesh, 107 empty bands, spin-polarised): 15 min on 16 vCPUs (AMD EPYC)."]}}